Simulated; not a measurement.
{"formula": "AlCrV2O6", "space_group": "R3", "property": "orbital make-up of the electronic states", "method": {"name": "r²SCAN+U (U = 1 eV on Cr and 1 eV on V), with Löwdin's projections of the states", "program": "our DFT code", "known_error": "In our tests on eleven compounds of Cr to Ni, VASP's U, which acts on other orbitals than our DFT code's, gave the d states 1 to 9 points more of the valence edge, in one made the lowest empty state another band's, and moved the d states' centre up by up to 0.4 eV and the anion's p down by up to 0.6 in the five where those were compared, while another choice of orbitals often changes a share by 10 to 60% of itself."}, "notes": ["Our DFT code projects the states on free atoms' orbitals, made orthogonal by Löwdin's method, and our own script averages over energy, so counts and shares are approximate.", "A shell's centre is the mean energy of the middle 80% of its filled states, over all its element's atoms, and its marks are the means around their 10% and 90% points. Its count includes its share of the bonds, so a formally empty shell has one too.", "What a shell has below the lowest energy that is counted, as in the 2s bands of N, O and F, is left out, so its count can be short.", "Energies are from the valence-band top, and states are counted down to −12 eV. A shell may have gaps between its marks, so its centre is a mean and needn't be a level. Weight in a distant band can pull a mark far out, and the centre too.", "The U lowers the filled states of the shell that it acts on and raises the empty ones, so these figures depend on its size.", "The shares of the highest filled and the lowest empty state are means over any states that are degenerate with them. Those within 0.3 eV can differ, since a flatter band nearby can outweigh that state.", "The rest of the states lies in shells that aren't named, such as most elements' outer s, or in no orbital, as between the atoms. Most metals' empty p shells aren't projected on, so their neighbours' counts and shares take in part of that weight.", "The remaining notes are on the crystal's structure and ground state.", "In our tests on oxides, the gap in r²SCAN with a U missed measured ones by 0.5 eV on average, and was about as often too wide as too narrow.", "r²SCAN+U can choose the wrong magnetic order, or give one to a crystal that really has none."], "caution": "The crystal's structure or ground state is in some doubt; see the notes after the results.", "structure": {"cell": {"a": 4.967, "c": 13.514}, "sites": [["Al", "3a", 0, 0, 0], ["Cr", "3a", 0, 0, 0.4971], ["V", "3a", 0, 0, 0.2954], ["V", "3a", 0, 0, 0.7969], ["O", "9b", 0.0333, 0.6871, 0.0651], ["O", "9b", 0.0413, 0.3627, 0.5688]], "relaxed_in": "r²SCAN+U (U = 1 eV on Cr and 1 eV on V)", "starting_structure": "a calculated one from the Alexandria database"}, "values": {"filled_shells": {"Al 3p": {"electrons_per_atom": 0.6, "centre_eV": -6.05, "lower_mark_eV": -7.1, "upper_mark_eV": -3.4}, "Cr 3d": {"electrons_per_atom": 4.1, "centre_eV": -3.27, "lower_mark_eV": -6.5, "upper_mark_eV": -1.4}, "V 3d": {"electrons_per_atom": 3.1, "centre_eV": -2.48, "lower_mark_eV": -6.4, "upper_mark_eV": -0.2}, "O 2p": {"electrons_per_atom": 5.1, "centre_eV": -4.67, "lower_mark_eV": -6.9, "upper_mark_eV": -2.7}}, "shares_within_0.3_eV_of_the_valence_band_top_percent": {"V 3d": 76, "O 2p": 20, "Cr 3d": 2, "the rest": 2}, "shares_within_0.3_eV_of_the_conduction_band_bottom_percent": {"V 3d": 83, "O 2p": 9, "Cr 3d": 6, "the rest": 2}, "shares_of_the_highest_filled_state_percent": {"V 3d": 74, "O 2p": 22, "Cr 3d": 2, "Al 3p": 1, "the rest": 1}, "shares_of_the_lowest_empty_state_percent": {"V 3d": 80, "O 2p": 9, "Cr 3d": 9, "the rest": 2}, "other_spins_edge_below_the_valence_band_top_eV": 1.24, "other_spins_edge_above_the_conduction_band_bottom_eV": 1.2, "top_and_bottom_have_opposite_spins": false}, "ground_state": {"method": "r²SCAN+U", "program": "our DFT code", "energy_above_hull_meV_per_atom": 27, "magnetic_order": "ferrimagnetic"}, "notes_on_the_results": {"notes": ["The remaining notes are on the crystal's structure and ground state.", "The electrons with a U may settle in several states, and this is the lowest that a search found in this cell."]}, "run_times": {"this_property": ["Our DFT code, r²SCAN+U single point with density of states (10 atoms, 6×6×6 k-mesh, 14×14×14 k-mesh for the density of states, spin-polarised): 49 s on 16 vCPUs (AMD EPYC)."]}}